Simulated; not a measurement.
{"formula": "MnPd9Cu2", "space_group": "P4/mmm", "property": "relaxed structure and formation energy", "method": {"name": "r²SCAN", "program": "dft", "known_error": "On magnetic metals in our tests, it missed measured formation enthalpies by 0.08 eV per atom and volumes by 2% on average. Its competing phases and elements may have used any of our builds. Put on one zero, their energies agreed within 0.13 meV per atom in nine of ten, but about one magnetic run in fifty ended in another state."}, "notes": ["A learned potential took the relaxation's first steps, and DFT finished it. No distortion of lower symmetry was looked for, except any that an order of spins or orbitals brings, so the crystal may be unstable against one.", "The hull is built from a list of measured and predicted phases of these elements, in the same method. Most of those were relaxed by a learned potential and then loosely by DFT, which in a few left the potential's cell as it was.", "In our tests the cohesive energies of 22 transition metals missed by 0.4 eV per atom on average, and a compound carries its elements' errors in proportion.", "The states at the Fermi level are averaged over about 0.1 eV.", "A label such as Pd1 counts that element's sites, in the structure's order.", "The formation energy is relative to antiferromagnetic δ-Mn (lower in r²SCAN than its usual form), fcc Pd (ferromagnetic in r²SCAN, unlike the real metal; the moments lower that metal by about 10 meV per Pd atom) and fcc Cu.", "Our list of phases has no other structure of this formula, so none was compared.", "r²SCAN can give a metal moments that are too large, or that the real one lacks, and can choose the wrong order."], "values": {"formation_energy_eV_per_atom": -0.163, "energy_above_hull_meV_per_atom": 11, "cohesive_energy_eV_per_atom": 4.16, "band_gap_eV": 0.0, "states_at_fermi_level_per_eV_per_atom": 0.85, "unenhanced_sommerfeld_coefficient_mJ_per_K2_per_mol_of_atoms": 2.0, "density_g_per_cm3": 10.97, "volume_Å3_per_atom": 14.38, "magnetic_order": "ferromagnetic", "kind_of_order_is_decided_in_this_method": true, "net_moment_μB_per_formula_unit": 6.02, "dimensions_of_bonding": 3, "is_polar": false, "nearest_neighbours_Å": {"Pd–Cu": 2.7, "Pd–Pd": 2.71, "Mn–Pd": 2.73}, "neighbours": {"Mn": "12 Pd (4 at 2.73 and 8 at 2.75 Å) [cuboctahedron]", "Pd1": "4 Mn at 2.73 Å and 8 Pd at 2.75 Å [cuboctahedron]", "Pd2": "4 Cu at 2.70 Å and 8 Pd (4 at 2.72 and 4 at 2.73 Å) [cuboctahedron]", "Pd3": "8 Pd (4 at 2.71 and 4 at 2.72 Å) and 4 Cu at 2.73 Å [cuboctahedron]", "Pd4": "8 Pd (2 at 2.71, 4 at 2.73 and 2 at 2.75 Å), 2 Cu at 2.72 Å and 2 Mn at 2.75 Å [cuboctahedron]", "Cu": "12 Pd (4 at 2.70, 4 at 2.72 and 4 at 2.73 Å) [cuboctahedron]"}, "shortest_distances_of_other_pairs_Å": {"Cu–Cu": 3.78, "Mn–Mn": 3.87, "Mn–Cu": 3.88}, "lowest_mixture_of_other_formulas": [{"formula": "MnPd7", "space_group": "Fm-3m", "share_of_atoms": 0.667, "formation_energy_eV_per_atom": -0.198, "structure_is_from": "OQMD"}, {"formula": "PdCu", "space_group": "Pm-3m", "share_of_atoms": 0.333, "formation_energy_eV_per_atom": -0.124, "structure_is_from": "the Materials Project"}], "energy_above_that_mixture_meV_per_atom": 11}, "structure": {"cell": {"a": 3.867, "c": 11.538}, "sites": [["Mn", "1a", 0, 0, 0], ["Pd", "1c", 0.5, 0.5, 0], ["Pd", "2e", 0, 0.5, 0.5], ["Pd", "2h", 0.5, 0.5, 0.3348], ["Pd", "4i", 0, 0.5, 0.17], ["Cu", "2g", 0, 0, 0.3361]], "relaxed_in": "r²SCAN", "before_relaxation": {"source": "a calculated one from the Alexandria database", "space_group": "P4/mmm", "cell": {"a": 3.904, "c": 11.689}, "sites": [["Mn", "1a", 0, 0, 0], ["Pd", "1c", 0.5, 0.5, 0], ["Pd", "2e", 0, 0.5, 0.5], ["Pd", "2h", 0.5, 0.5, 0.3342], ["Pd", "4i", 0, 0.5, 0.1685], ["Cu", "2g", 0, 0, 0.3354]]}}, "notes_on_the_results": {"notes": ["The relaxed crystal is itself among the listed phases, one from Alexandria."]}, "run_times": {"relaxation_and_ground_state": ["The learned potential PET-OMat, first guess at the structure, which DFT may not use (12 atoms): 8 s on 4 vCPUs (Intel Xeon).", "r²SCAN single point, 3 runs (12 atoms, spin-polarised): from 16 s (50 k-points) to 24 s (256 k-points, light settings) on 4 vCPUs (AMD EPYC), summing to 61 s.", "r²SCAN single point, 10 runs (spin-polarised): from 12 s (24 atoms, 128 k-points, light settings) to 2.1 min (48 atoms, 162 k-points) on 16 vCPUs (AMD EPYC), summing to 6.0 min.", "r²SCAN relaxation, 2 runs (12 atoms, spin-polarised): 20 s (486 k-points, 4 steps) and 21 s (256 k-points, 5 steps) on 16 vCPUs (AMD EPYC).", "r²SCAN single point with band energies (12 atoms, 648 k-points, bands at 126 k-points, spin-polarised): 32 s on 16 vCPUs (AMD EPYC).", "Together these used 2.0 vCPU-hours."]}}